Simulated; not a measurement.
{"formula": "ZrPtZnIn", "space_group": "F-43m", "property": "plasma frequency and Fermi velocity", "method": {"name": "r²SCAN", "program": "The DFT code and BoltzTraP2 26.3.1", "known_error": "In our tests on 28 metals, its plasma frequencies missed the measured ones by 13% in the median and were mostly too high, most of all in the magnets Fe and FeSn, at 1.7 and 2.6 times the measured."}, "notes": ["BoltzTraP2 interpolated the bands from 104 irreducible k-points. The sums over the Fermi surface are at 300 K, without spin–orbit coupling. The plasma frequency is Drude's, unscreened. All electrons are taken to have one mean free path λ, which isn't calculated. Correlations that make electrons heavier are left out."], "values": {"plasma_frequency_eV": 5.02, "rms_fermi_velocity_1e5_m_per_s": 7.13, "resistivity_times_mean_free_path_1e-16_ohm_m2": 14.1}, "structure": {"cell": {"a": 6.59}, "sites": [["Zr", "4a", 0, 0, 0], ["Pt", "4c", 0.25, 0.25, 0.25], ["Zn", "4d", 0.75, 0.75, 0.75], ["In", "4b", 0.5, 0.5, 0.5]], "relaxed_in": "r²SCAN", "starting_structure": "a calculated one from the Alexandria database"}, "ground_state": {"method": "r²SCAN", "program": "dft", "energy_above_hull_meV_per_atom": 95, "magnetic_order": "none"}, "notes_on_the_results": {"notes": ["On their own k-mesh, these sums have 0.34 states per eV and atom at the Fermi level."]}, "run_times": {"this_property": ["r²SCAN single point with band energies, 3 runs (4 atoms, 9×9×9 k-mesh): from 9 s (bands at 45 k-points) to 20 s (bands at 320 k-points) on 4 vCPUs (AMD EPYC), summing to 41 s.", "BoltzTraP2, band interpolation and Boltzmann transport, 2 runs (4 atoms, 2 bands): 6 s (104 irreducible k-points) and 7 s (45 irreducible k-points) on 4 vCPUs (AMD EPYC).", "Together these used 3.6 vCPU-minutes."]}}